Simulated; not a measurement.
{"formula": "AgPuH2Br8", "space_group": "P-1", "property": "a calculation that gave no result", "of": {"calculation": "a fit to the energies of spin orders", "settings": {"transition": "Curie"}}, "method": {"name": "a fit to the energies of spin orders, for the crystal as relaxed in r²SCAN+rVV10", "program": "The DFT code for the ground state"}, "notes": ["The remaining notes are on the crystal's structure and ground state.", "A partly filled 5f shell has several states in r²SCAN, and a calculation can end in one that is up to 0.1 eV per atom above the lowest, with another gap and another ranking of the magnetic orders.", "r²SCAN puts the filled 5f levels of plutonium too high and the empty ones too low, so the real gap may be much wider than r²SCAN's, as it was by 1.5 to 2 eV in our tests of three dioxides.", "r²SCAN+rVV10 can choose the wrong magnetic order, or give one to a crystal that really has none."], "caution": "The crystal's structure or ground state is in some doubt; see the notes after the results.", "structure": {"cell": {"a": 6.457, "b": 7.464, "c": 6.972, "alpha": 90.08, "beta": 88.66, "gamma": 90.02}, "sites": [["Ag", "1a", 0, 0, 0], ["Pu", "1c", 0, 0.5, 0], ["H", "2i", 0.2592, 0.19, 0.3501], ["Br", "2i", 0.2538, 0.2419, 0.8374], ["Br", "2i", 0.2502, 0.7574, 0.8328], ["Br", "2i", 0.2492, 0.5026, 0.3114], ["Br", "2i", 0.2592, 0.9956, 0.3479]], "relaxed_in": "r²SCAN+rVV10", "starting_structure": "a calculated one from the Alexandria database"}, "ground_state": {"method": "r²SCAN+rVV10", "program": "dft", "energy_above_hull_meV_per_atom": 20, "magnetic_order": "ferrimagnetic", "kind_of_order_is_decided_in_this_method": false}, "notes_on_the_results": {"notes": ["The calculation in r²SCAN+rVV10 gave no ordering temperature. The couplings were to be fitted to the energies of collinear orders. 16 runs were made, in cells of up to 24 atoms, of which 11 are left out, for moments that changed their sizes or directions. The k-meshes have 27 to 54 points. That leaves too few to fix the couplings, so there are no values. Spins that turn over or change size with their order don't follow a Heisenberg model.", "The remaining notes are on the crystal's structure and ground state.", "The ground state's moments on plutonium are the spins alone, without the orbital moments that spin–orbit coupling brings. The real moments on plutonium, and their order, may be quite different, or they may vanish.", "The magnetic order is undecided, since the lowest states are too close to rank with confidence.", "The gap depends on the order: in r²SCAN+rVV10 and on the same k-points, another state, with opposed spins and no net moment, has a gap that is 0.09 eV wider."]}, "run_times": {"this_calculation": ["r²SCAN+rVV10 single point, 16 runs (spin-polarised): from 25 s (12 atoms, 54 k-points) to 5.0 min (24 atoms, 32 k-points) on 16 vCPUs, summing to 29 min."]}}